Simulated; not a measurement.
{"formula": "Sc2Pt4Al3", "space_group": "Cmce", "property": "plasma frequency and Fermi velocity", "method": {"name": "r²SCAN", "program": "The DFT code and BoltzTraP2 26.3.1", "known_error": "In our tests on 28 metals, its plasma frequencies missed the measured ones by 13% in the median and were mostly too high, most of all in the magnets Fe and FeSn, at 1.7 and 2.6 times the measured."}, "notes": ["BoltzTraP2 interpolated the bands from 5941 irreducible k-points. The sums over the Fermi surface are at 300 K, without spin–orbit coupling. The plasma frequency is Drude's, unscreened. All electrons are taken to have one mean free path λ, which isn't calculated. Correlations that make electrons heavier are left out."], "structure": {"cell": {"a": 5.43, "b": 14.726, "c": 7.443}, "sites": [["Sc", "8f", 0, 0.1014, 0.4057], ["Pt", "8e", 0.25, 0.4397, 0.25], ["Pt", "8f", 0, 0.1797, 0.0273], ["Al", "4a", 0, 0, 0], ["Al", "8e", 0.25, 0.2679, 0.25]], "relaxed_in": "r²SCAN", "starting_structure": "a calculated one from the Alexandria database"}, "values": {"plasma_frequency_eV": 3.11, "rms_fermi_velocity_1e5_m_per_s": 3.87, "resistivity_times_mean_free_path_1e-16_ohm_m2": 21.6, "lowest_plasma_frequency_eV": 2.68, "highest_plasma_frequency_eV": 3.52, "resistivity_times_mean_free_path_along_best_axis_1e-16_ohm_m2": 17.4, "resistivity_times_mean_free_path_along_worst_axis_1e-16_ohm_m2": 27.4}, "ground_state": {"method": "r²SCAN", "program": "dft", "energy_above_hull_meV_per_atom": 31, "magnetic_order": "none"}, "notes_on_the_results": {"notes": ["The plasma frequency is 3.52 eV along b, 3.06 along c and 2.68 along a, with a root mean square of 3.11. On their own k-mesh, these sums have 0.41 states per eV and atom at the Fermi level.", "The resistivity times λ is 17.4 × 10⁻¹⁶ Ω m² along b, 22.4 along c and 27.4 along a, with a harmonic mean of 21.6."]}, "run_times": {"this_property": ["r²SCAN single point with band energies, 19 runs (18 atoms, 160 k-points): from 15 s (bands at 60 k-points) to 56 s (bands at 848 k-points) on 16 vCPUs (AMD EPYC), summing to 11 min.", "BoltzTraP2, band interpolation and Boltzmann transport, 5 runs (18 atoms, 8 bands): from 2 s (60 irreducible k-points) to 25 s (2,240 irreducible k-points) on 4 vCPUs, summing to 40 s.", "BoltzTraP2, band interpolation and Boltzmann transport (18 atoms, 8 bands, 5,941 irreducible k-points): 2.3 min on 32 vCPUs (AMD EPYC).", "Together these used 4.3 vCPU-hours."]}}